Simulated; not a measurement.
{"formula": "SrLaMgNbO6", "space_group": "I-4", "property": "orbital make-up of the electronic states", "method": {"name": "r²SCAN, with Löwdin's projections of the states", "program": "our DFT code", "known_error": "In our tests on 61 crystals, our DFT code and VASP agreed within 0.05 eV on a centre and 1 point on a share nine times in ten, but another choice of orbitals often changes a share by 10 to 60% of itself, and typically moves a centre by 0.1 eV, or by 0.3 for an early metal's d and 0.7 for a metal's p."}, "notes": ["Our DFT code projects the states on free atoms' orbitals, made orthogonal by Löwdin's method, and our own script averages over energy, so counts and shares are approximate.", "A shell's centre is the mean energy of the middle 80% of its filled states, over all its element's atoms, and its marks are the means around their 10% and 90% points. Its count includes its share of the bonds, so a formally empty shell has one too.", "What a shell has below the lowest energy that is counted, as in the 2s bands of N, O and F, is left out, so its count can be short.", "Energies are from the valence-band top, and states are counted down to −12 eV. A shell may have gaps between its marks, so its centre is a mean and needn't be a level. Weight in a distant band can pull a mark far out, and the centre too.", "The shares of the highest filled and the lowest empty state are means over any states that are degenerate with them. Those within 0.3 eV can differ, since a flatter band nearby can outweigh that state.", "The rest of the states lies in shells that aren't named, such as most elements' outer s, or in no orbital, as between the atoms. Most metals' empty p shells aren't projected on, so their neighbours' counts and shares take in part of that weight.", "The empty d shell of Sr is projected on for the shares, and not for the counts.", "The d shells of Sr and La are wide enough to take in part of the neighbours' states, so their weight in the filled states can be too high.", "The f shell of La is empty in the free atom, so its count is mixed in from other states, and its weight in the filled states depends much on the projection.", "r²SCAN puts the empty f levels of La too low, so their share of the lowest empty states can be too high.", "The remaining notes are on the crystal's structure and ground state.", "In a wide-gap oxide of Ti, V, Nb, Ta, Mo or W, the gap in r²SCAN is typically 0 to 15% below the measured edge of absorption, by our tests."], "structure": {"cell": {"a": 5.595, "c": 8.054}, "sites": [["Sr", "2a", 0, 0, 0], ["La", "2b", 0, 0, 0.5], ["Mg", "2c", 0, 0.5, 0.25], ["Nb", "2d", 0, 0.5, 0.75], ["O", "4f", 0, 0.5, 0.5041], ["O", "8g", 0.1883, 0.1996, 0.7405]], "relaxed_in": "r²SCAN", "starting_structure": "a calculated one from the Alexandria database"}, "values": {"filled_shells": {"La 5d": {"electrons_per_atom": 1.1, "centre_eV": -2.4, "lower_mark_eV": -3.9, "upper_mark_eV": -0.8}, "La 4f": {"electrons_per_atom": 0.2, "centre_eV": -1.43, "lower_mark_eV": -3.2, "upper_mark_eV": -0.4}, "Nb 4d": {"electrons_per_atom": 2.5, "centre_eV": -3.35, "lower_mark_eV": -4.1, "upper_mark_eV": -2.2}, "O 2p": {"electrons_per_atom": 5.0, "centre_eV": -1.75, "lower_mark_eV": -3.7, "upper_mark_eV": -0.3}}, "shares_within_0.3_eV_of_the_valence_band_top_percent": {"O 2p": 95, "Sr 4d": 1, "La 5d": 1, "La 4f": 1, "the rest": 2}, "shares_within_0.3_eV_of_the_conduction_band_bottom_percent": {"Nb 4d": 60, "O 2p": 16, "La 4f": 9, "La 5d": 8, "Sr 4d": 2, "the rest": 5}, "shares_of_the_highest_filled_state_percent": {"O 2p": 97, "Sr 4d": 1, "the rest": 1}, "shares_of_the_lowest_empty_state_percent": {"Nb 4d": 63, "La 4f": 12, "O 2p": 10, "La 5d": 8, "Sr 4d": 2, "the rest": 5}}, "ground_state": {"method": "r²SCAN", "program": "our DFT code", "energy_above_hull_meV_per_atom": 1, "magnetic_order": "none"}, "run_times": {"this_property": ["Our DFT code, r²SCAN single point with density of states, 2 runs (10 atoms, 6×6×6 k-mesh, 14×14×14 k-mesh for the density of states): 24 to 37 s each on 16 vCPUs (AMD EPYC).", "Of these, the runs added for the analysis of the shells (methods run: r²SCAN) used 9.9 vCPU-minutes.", "Of these, the runs added for the analysis of the band edges (methods run: r²SCAN) used 6.4 vCPU-minutes.", "A calculation may also rest on runs that weren't added for it."]}}